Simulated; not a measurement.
{"formula": "Cs2LiScCl6", "space_group": "Fm-3m", "property": "refractive index and optical absorption", "method": {"name": "r²SCAN+rVV10 by independent particles, moved to HSE06's gap, without excitons, local fields, phonons or spin–orbit coupling", "program": "dft", "known_error": "In our tests on 54 crystals with direct gaps over 1.2 eV, it missed the refractive index measured below the gap by 3% on average, while Abbe numbers were about a quarter too high, and absorption near the edge was often only half the measured."}, "notes": ["The onsets rest on HSE06's gap, which is too narrow in such halides, and leave out excitons, which lower a real edge and so take back part of that error. In our tests on five, that gap lay from 1.5 eV under the measured edge of absorption to 0.3 above it.", "The remaining notes are on the crystal's structure and ground state.", "The gap of a halide in r²SCAN+rVV10 is typically 25 to 35% too narrow, by our tests."], "structure": {"cell": {"a": 10.176}, "sites": [["Cs", "8c", 0.25, 0.25, 0.25], ["Li", "4a", 0, 0, 0], ["Sc", "4b", 0.5, 0.5, 0.5], ["Cl", "24e", 0.2551, 0, 0]], "relaxed_in": "r²SCAN+rVV10", "starting_structure": "a calculated one from the Open Quantum Materials Database"}, "values": {"refractive_index_at_long_wavelengths": 1.76, "electronic_permittivity": 3.09, "refractive_index_at_589_nm": 1.79, "abbe_number": 38, "onset_of_direct_absorption_at_1_per_μm_eV": 5.49, "onset_above_band_gap_eV": 0.11, "onset_of_direct_absorption_at_10_per_μm_eV": 5.65, "direct_absorption_at_589_nm_per_μm": 0, "efficiency_of_an_ideal_solar_cell_0.5_μm_thick_by_direct_absorption_percent": 0.0}, "ground_state": {"method": "r²SCAN+rVV10", "program": "dft", "energy_above_hull_meV_per_atom": 0, "magnetic_order": "none"}, "notes_on_the_results": {"notes": ["Every transition is moved up by 1.13 eV, which makes the least direct gap 5.38 eV, as in HSE06. That is also its band gap.", "The transition across r²SCAN+rVV10's least direct gap, at Γ, is forbidden or nearly so: its Kane energy 2|p|²/m is under 0.01 eV. The first transition at that point whose mean Kane energy is 1 eV or more lies 0.21 eV higher.", "Up to 12 eV, the mean ε₂, smoothed by 0.1 eV, has 5 peaks, of which the lowest in energy and the most prominent are 3.2 at 6.1 eV, 2.0 at 7.2 eV, 3.0 at 8.4 eV and 3.8 at 10.8 eV."]}, "run_times": {"this_property": ["HSE06 single point with band energies (10 atoms, 3×3×3 k-mesh, bands at 3 k-points): 16 s on 16 vCPUs (Intel Xeon).", "r²SCAN+rVV10 single point with independent-particle optics (10 atoms, 4×4×4 k-mesh, 90 bands, k·p interpolation between the k-points): 22 s on 4 vCPUs (Intel Xeon).", "r²SCAN+rVV10 single point with independent-particle optics (10 atoms, 4×4×4 k-mesh, 1 k-point for the optics, 29 empty bands): 17 s on 4 vCPUs (Intel Xeon).", "Together these used 6.9 vCPU-minutes."]}}